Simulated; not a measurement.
{"formula": "K2PO3F", "space_group": "Pnma", "property": "relaxed structure and formation energy", "method": {"name": "r²SCAN", "program": "dft", "known_error": "On oxides and halides in our tests, it missed measured formation enthalpies by 0.07 eV per atom and volumes by 1% on average. Its competing phases and elements may have used one too. Put on one zero, their energies agreed within 0.13 meV per atom in nine of ten, but about one magnetic run in fifty ended in another state."}, "notes": ["A learned potential took the relaxation's first steps, and DFT finished it. No distortion of lower symmetry was looked for, except any that an order of spins or orbitals brings, so the crystal may be unstable against one.", "The hull is built from a list of measured and predicted phases of these elements, in the same method. Most of those were relaxed by a learned potential and then loosely by DFT, which in a few left the potential's cell as it was.", "A label such as K1 counts that element's sites, in the structure's order.", "The formation energy is relative to bcc K, black P (measured enthalpies usually start from red P or else from white P, which lies higher), O₂ molecules and F₂ molecules.", "Our list of phases has no other structure of this formula, so none was compared.", "The gap in r²SCAN is typically 20 to 30% too narrow, by our tests."], "values": {"formation_energy_eV_per_atom": -2.611, "energy_above_hull_meV_per_atom": 0, "cohesive_energy_eV_per_atom": 4.68, "band_gap_eV": 5.34, "gap_is_direct": true, "least_direct_gap_eV": 5.34, "density_g_per_cm3": 2.59, "volume_Å3_per_atom": 16.13, "magnetic_order": "none", "dimensions_of_bonding": 3, "is_polar": false, "nearest_neighbours_Å": {"P–O": 1.51, "P–F": 1.64, "K–F": 2.66, "K–O": 2.67}, "neighbours": {"K1": "6 O at 2.67 to 2.90 Å and 1 F at 2.77 Å [2 more F at 3.41 Å]", "K2": "1 F at 2.66 Å, 7 O (1 at 2.93, 2 at 2.98 and 4 at 2.99 Å) and 1 P at 3.30 Å [3 more P at 3.44 to 3.45 Å]", "P": "3 O at 1.51 Å, 1 F at 1.64 Å and 1 K at 3.30 Å", "O1": "1 P at 1.51 Å and 5 K at 2.75 to 2.98 Å", "O2": "1 P at 1.51 Å and 4 K (1 at 2.67, 1 at 2.73 and 2 at 2.99 Å)", "F": "1 P at 1.64 Å and 2 K at 2.66 and 2.77 Å"}, "shortest_distances_of_other_pairs_Å": {"K–K": 3.76}, "lowest_mixture_of_other_formulas": [{"formula": "K3PO3F2", "space_group": "Fmm2", "share_of_atoms": 0.643, "formation_energy_eV_per_atom": -2.674, "structure_is_from": "the Materials Project"}, {"formula": "KPO3", "space_group": "P2_1/c", "share_of_atoms": 0.357, "formation_energy_eV_per_atom": -2.45, "structure_is_from": "the Materials Project"}], "energy_above_that_mixture_meV_per_atom": -17}, "measured": ["Measured: volume 16.29 Å³/atom (diffraction)."], "structure": {"cell": {"a": 7.554, "b": 5.935, "c": 10.075}, "sites": [["K", "4c", 0.0121, 0.25, 0.2196], ["K", "4c", 0.1724, 0.25, 0.5734], ["P", "4c", 0.2366, 0.25, 0.9118], ["O", "4c", 0.3205, 0.25, 0.048], ["O", "8d", 0.2381, 0.5356, 0.334], ["F", "4c", 0.0232, 0.25, 0.9443]], "relaxed_in": "r²SCAN", "before_relaxation": {"source": "a calculated one from the Materials Project", "space_group": "Pnma", "cell": {"a": 7.757, "b": 6.061, "c": 10.239}, "sites": [["K", "4c", 0.013, 0.25, 0.2245], ["K", "4c", 0.1812, 0.25, 0.5701], ["P", "4c", 0.2391, 0.25, 0.9066], ["O", "4c", 0.3331, 0.25, 0.0374], ["O", "8d", 0.2447, 0.5379, 0.3281], ["F", "4c", 0.0311, 0.25, 0.9506]]}}, "notes_on_the_results": {"notes": ["The relaxed crystal is itself among the listed phases, one from the Materials Project, and the Materials Project or the COD lists a sample in its space group.", "No moments survive from a start with parallel spins.", "The band gap is direct, at Γ."]}, "run_times": {"relaxation_and_ground_state": ["r²SCAN single point (28 atoms, 24 k-points, spin-polarised): 28 s on 4 vCPUs (AMD EPYC).", "r²SCAN single point (28 atoms, 90 k-points): 13 s on 16 vCPUs (AMD EPYC).", "r²SCAN relaxation (28 atoms, 24 k-points, 4 steps): 9 s on 16 vCPUs (AMD EPYC).", "r²SCAN single point with band energies (28 atoms, 24 k-points, bands at 57 k-points): 16 s on 16 vCPUs (AMD EPYC).", "r²SCAN single point with band energies (28 atoms, 24 k-points, bands at 4 k-points): 17 s on 4 vCPUs (AMD EPYC).", "Together these used 13 vCPU-minutes."]}}